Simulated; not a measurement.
{"formula": "Ag2In2TeSe3", "space_group": "C2", "property": "lattice thermal conductivity", "of": {"temperature_K": 300}, "method": {"name": "the phonons' Boltzmann equation with three-phonon, four-phonon and isotope scattering, and wave-like tunnelling between branches, on forces from r²SCAN+rVV10", "program": "The DFT code, phono3py 4.13 and FourPhonon 1.3, with our own scripts for the force constants", "known_error": "In our test of r²SCAN near 300 K on 7 crystals with such strongly damped phonons, it was typically a factor of 1.4 from the measured value, and mostly too low."}, "notes": ["Te and Se are ordered here on sites with like surroundings, over which a real sample may mix them at random. The conductivity is the ordered model's. Scattering by disorder is left out, so the disordered alloy's may be several times lower, above all where it mixes unlike masses.", "The conductivity is a mean over directions, for the perfect lattice as it is at 0 K, whether or not that survives to this temperature.", "The force constants were fitted to the forces in 178 randomly displaced supercells, with Born charges found by perturbation theory with r²SCAN.", "The strongest bonds set the cubic forces' share, which says little of a loosely held atom.", "The carriers' medians are weighted by the heat that each mode carries, and that of the free path needn't be the product of the other two. These medians follow whichever modes still carry the heat, so more scattering can raise them.", "Branches are counted from the lowest at each wavevector.", "The phonons' mesh has 1,430 wavevectors, and a listed mode's share of the heat is that of all its equivalent wavevectors together. The modes nearest Γ also stand for the longer waves that the mesh misses, so their shares, and those of the lowest frequencies, depend on the mesh. The four-phonon rates are sampled at random, so the lifetime and share of a mode that is scattered mostly that way can be far off.", "Tunnelling between branches is in the conductivity, and is left out of the shares of the heat and of the medians.", "The grains' walls are taken to scatter every phonon. The values by axis within one grain have the bulk crystal's tunnelling.", "An element's sites are numbered in the order in which the structure lists them.", "Wavevectors q are in the reciprocal axes of the conventional cell.", "The values leave out spin–orbit coupling.", "The remaining notes are on the crystal's structure and ground state.", "r²SCAN+rVV10 puts Cu's and Ag's filled d levels too high, so such a compound's gap is typically 0.6 to 1.1 eV too narrow, and can close."], "caution": "Some of these results are doubtful; see the notes after them.", "structure": {"cell": {"a": 13.485, "b": 6.165, "c": 6.248, "beta": 116.81}, "sites": [["Ag", "4c", 0.1331, 0, 0.8679], ["In", "4c", 0.1272, 0.5196, 0.3848], ["Te", "2a", 0, 0.2526, 0], ["Se", "2b", 0, 0.7603, 0.5], ["Se", "4c", 0.2507, 0.2659, 0.7412]], "relaxed_in": "r²SCAN+rVV10", "starting_structure": "a calculated one from the Open Quantum Materials Database"}, "values": {"conductivity_W_per_m_K": 0.67, "conductivity_by_axis_W_per_m_K": {"a": 0.7, "b": 0.61, "c": 0.73}, "principal_conductivities_W_per_m_K": [0.61, 0.64, 0.75], "isotopically_pure_conductivity_W_per_m_K": 0.67, "conductivity_in_100_nm_grains_W_per_m_K": 0.55, "conductivity_by_axis_within_one_100_nm_grain_W_per_m_K": {"a": 0.58, "b": 0.52, "c": 0.57}, "frequency_below_which_heat_is_carried_in_100_nm_grains_cm-1": {"50%": 34, "90%": 88}, "percent_of_heat_by_the_lowest_three_branches_in_100_nm_grains": 42, "lattice_thermal_diffusivity_mm2_per_s": 0.48, "isochoric_heat_capacity_MJ_per_m3_K": 1.38, "heat_carriers": {"median_free_path_nm": 7.4, "median_speed_km_per_s": 1.4, "median_lifetime_ps": 6.0, "percent_of_heat_capacity_that_carries_half_the_heat": 1.2}, "frequency_below_which_heat_is_carried_cm-1": {"50%": 26, "90%": 83}, "percent_of_heat_by_frequency_cm-1": {"0 to 10": 15, "10 to 20": 27, "20 to 30": 12, "30 to 40": 13, "40 to 50": 7, "50 to 60": 3, "60 to 70": 5, "70 to 80": 6, "80 to 90": 4, "90 to 100": 3, "over 100": 4}, "percent_of_heat_by_branch": {"1": 28, "2": 19, "3": 5, "4": 5, "5": 10, "6": 5, "7 to 24": 28}, "modes_that_carry_the_most_heat": [{"branch": 1, "at": "q = (0, 0, 1/11)", "equivalent_wavevectors": 2, "frequency_cm-1": 7, "speed_km_per_s": 1.7, "lifetime_ps": 110, "percent_of_heat": 2.9}, {"branch": 2, "at": "q = (0, 1/13, 1/11)", "equivalent_wavevectors": 4, "frequency_cm-1": 11, "speed_km_per_s": 1.8, "lifetime_ps": 53, "percent_of_heat": 2.4}, {"branch": 2, "at": "q = (1/5, 0, −1/11)", "equivalent_wavevectors": 2, "frequency_cm-1": 11, "speed_km_per_s": 1.8, "lifetime_ps": 80, "percent_of_heat": 2.2}, {"branch": 1, "at": "q = (1/5, 0, −1/11)", "equivalent_wavevectors": 2, "frequency_cm-1": 7, "speed_km_per_s": 1.5, "lifetime_ps": 110, "percent_of_heat": 2.2}, {"branch": 1, "at": "q = (1/5, 1/13, 0)", "equivalent_wavevectors": 4, "frequency_cm-1": 8, "speed_km_per_s": 1.3, "lifetime_ps": 74, "percent_of_heat": 1.8}, {"branch": 1, "at": "q = (0, 1/13, 1/11)", "equivalent_wavevectors": 4, "frequency_cm-1": 7, "speed_km_per_s": 1.4, "lifetime_ps": 66, "percent_of_heat": 1.7}, {"branch": 1, "at": "q = (1/5, 1/13, −1/11)", "equivalent_wavevectors": 4, "frequency_cm-1": 8, "speed_km_per_s": 1.4, "lifetime_ps": 60, "percent_of_heat": 1.6}, {"branch": 1, "at": "q = (0, 1/13, 0)", "equivalent_wavevectors": 2, "frequency_cm-1": 5, "speed_km_per_s": 1.7, "lifetime_ps": 87, "percent_of_heat": 1.6}], "heat_capacity_weighted_anharmonic_linewidth_percent_of_frequency": 6.5, "cubic_forces_at_classical_thermal_displacements_percent_of_harmonic": 24, "four_phonon_percent_of_heat_carrying_phonons_scattering": 38, "tunnelling_percent_of_conductivity": 17}, "ground_state": {"method": "r²SCAN+rVV10", "program": "dft", "energy_above_hull_meV_per_atom": 8, "magnetic_order": "none"}, "notes_on_the_results": {"notes": ["The direction of the lowest principal value lies along b.", "The conductivity would be 71% higher without four-phonon scattering, and 1% lower in the relaxation-time approximation.", "Our own correction for the longest sound waves, which phono3py's mesh samples poorly, gives 10% of the conductivity.", "Tunnelling isn't calculated again for the mean values without four-phonon scattering, with one isotope of each element and in grains, but is held at 0.11 W/(m K).", "By the fitted force constants, the lowest optical mode at Γ is 20 cm⁻¹, with 61% of its kinetic energy on Ag, 18% on Se (11% on Se2) and 12% on Te; and the lowest mode of the waves that double the cell, at the zone-boundary point q = (1, 0, 0), is 19 cm⁻¹, with 68% of its kinetic energy on Ag and 22% on Se (19% on Se2). Under 40 cm⁻¹ the fit can be off by tens of cm⁻¹, and can hide a weak instability.", "At 300 K its phonons are strongly damped. Heat then also shifts their frequencies, which is left out, and can change the value by a third or more.", "A separate calculation of its harmonic spectrum, by frozen waves, found no imaginary mode at its own wavevectors."]}, "run_times": {"this_property": ["Drawing of randomly displaced supercells: 1 s on 4 vCPUs (AMD EPYC).", "r²SCAN+rVV10 single point, 182 runs: from 18 s (32 atoms, 16 k-points) to 2.1 min (40 atoms, 60 k-points) on 16 vCPUs, summing to 1.7 h.", "r²SCAN DFPT permittivity and Born charges with their ground state (8 atoms, 180 k-points, further k-points of its own for the field's response): 4.2 min on 16 vCPUs (AMD EPYC).", "phono3py and FourPhonon, phonon Boltzmann transport with three-phonon scattering and randomly sampled four-phonon processes, after a fit of force constants to given forces (8 atoms, 1,430 three-phonon q-points): 5.5 min on 16 vCPUs (AMD EPYC).", "Together these used 30 vCPU-hours."]}}